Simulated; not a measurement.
{"formula": "MoNiPd4", "space_group": "P2/m", "property": "relaxed structure and formation energy", "method": {"name": "r²SCAN", "program": "dft", "known_error": "On alloys and other crystals with few anions or none in our tests, it missed measured formation enthalpies by 0.05 eV per atom and volumes by 1.5% on average. Its competing phases and elements may have used any of our builds. Put on one zero, their energies agreed within 0.13 meV per atom in nine of ten, but about one magnetic run in fifty ended in another state."}, "notes": ["A learned potential took the relaxation's first steps, and DFT finished it. No distortion of lower symmetry was looked for, except any that an order of spins or orbitals brings, so the crystal may be unstable against one.", "The hull is built from a list of measured and predicted phases of these elements, in the same method. Most of those were relaxed by a learned potential and then loosely by DFT, which in a few left the potential's cell as it was.", "In our tests the cohesive energies of 22 transition metals missed by 0.4 eV per atom on average, and a compound carries its elements' errors in proportion.", "The states at the Fermi level are averaged over about 0.1 eV.", "A label such as Pd1 counts that element's sites, in the structure's order.", "The formation energy is relative to bcc Mo, ferromagnetic fcc Ni and fcc Pd (ferromagnetic in r²SCAN, unlike the real metal; the moments lower that metal by about 10 meV per Pd atom).", "Our list of phases has no other structure of this formula, so none was compared."], "values": {"formation_energy_eV_per_atom": -0.009, "energy_above_hull_meV_per_atom": 72, "cohesive_energy_eV_per_atom": 4.46, "band_gap_eV": 0.0, "states_at_fermi_level_per_eV_per_atom": 0.83, "unenhanced_sommerfeld_coefficient_mJ_per_K2_per_mol_of_atoms": 1.96, "density_g_per_cm3": 11.28, "volume_Å3_per_atom": 14.24, "magnetic_order": "none", "dimensions_of_bonding": 3, "is_polar": false, "nearest_neighbours_Å": {"Mo–Pd": 2.6, "Ni–Pd": 2.63}, "neighbours": {"Mo": "6 Pd (2 at 2.60 and 4 at 2.69 Å), 4 Ni at 2.72 Å and 2 Mo at 2.73 Å [cuboctahedron]", "Ni": "6 Pd (4 at 2.63 and 2 at 2.66 Å), 4 Mo at 2.72 Å and 2 Ni at 2.73 Å [cuboctahedron]", "Pd1": "1 Mo at 2.60 Å, 2 Ni at 2.63 Å and 9 Pd at 2.72 to 2.92 Å [cuboctahedron]", "Pd2": "1 Ni at 2.66 Å, 2 Mo at 2.69 Å and 9 Pd at 2.72 to 2.84 Å [cuboctahedron]"}, "lowest_mixture_of_other_formulas": [{"formula": "MoPd8", "space_group": "I4/mmm", "share_of_atoms": 0.667, "formation_energy_eV_per_atom": -0.092, "structure_is_from": "Alexandria"}, {"formula": "MoNi3", "space_group": "Pmmn", "share_of_atoms": 0.222, "formation_energy_eV_per_atom": -0.054, "structure_is_from": "the Materials Project"}, {"formula": "MoPd2", "space_group": "Immm", "share_of_atoms": 0.111, "formation_energy_eV_per_atom": -0.079, "structure_is_from": "the Materials Project"}], "energy_above_that_mixture_meV_per_atom": 72}, "structure": {"cell": {"a": 4.714, "b": 2.73, "c": 6.639, "beta": 90.33}, "sites": [["Mo", "1a", 0, 0, 0], ["Ni", "1e", 0.5, 0.5, 0], ["Pd", "2m", 0.3287, 0, 0.3159], ["Pd", "2n", 0.1723, 0.5, 0.6732]], "relaxed_in": "r²SCAN", "before_relaxation": {"source": "a calculated one from the Alexandria database", "space_group": "P2/m", "cell": {"a": 4.775, "b": 2.75, "c": 6.719, "beta": 90.4}, "sites": [["Mo", "1a", 0, 0, 0], ["Ni", "1e", 0.5, 0.5, 0], ["Pd", "2m", 0.3285, 0, 0.3163], ["Pd", "2n", 0.172, 0.5, 0.6731]]}}, "notes_on_the_results": {"notes": ["No lower state came from starting with parallel or opposed spins."]}, "run_times": {"relaxation_and_ground_state": ["The learned potential PET-OMat, first guess at the structure, which DFT may not use (6 atoms): 9 s on 4 vCPUs (AMD EPYC).", "r²SCAN single point, 7 runs (6 atoms): from 9 s (480 k-points, light settings) to 46 s (504 k-points, spin-polarised, light settings) on 4 vCPUs (AMD EPYC), summing to 3.0 min.", "r²SCAN single point, 4 runs (12 atoms, 240 k-points, spin-polarised, light settings): 13 to 15 s each on 16 vCPUs (AMD EPYC), summing to 57 s.", "r²SCAN relaxation, 2 runs (6 atoms): 11 s (420 k-points, 6 steps) and 13 s (972 k-points, 5 steps) on 16 vCPUs (AMD EPYC).", "r²SCAN single point with band energies (6 atoms, 504 k-points, bands at 675 k-points): 12 s on 16 vCPUs (AMD EPYC).", "Together these used 37 vCPU-minutes."]}}